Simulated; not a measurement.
{"formula": "Rb2PtH2", "space_group": "R-3m", "property": "orbital make-up of the electronic states", "method": {"name": "r²SCAN+rVV10, with Löwdin's projections of the states", "program": "our DFT code", "known_error": "In our tests on 61 crystals, our DFT code and VASP agreed within 0.05 eV on a centre and 1 point on a share nine times in ten, but another choice of orbitals often changes a share by 10 to 60% of itself, and typically moves a centre by 0.1 eV, or by 0.3 for an early metal's d and 0.7 for a metal's p."}, "notes": ["Our DFT code projects the states on free atoms' orbitals, made orthogonal by Löwdin's method, and our own script averages over energy, so counts and shares are approximate.", "A shell's centre is the mean energy of the middle 80% of its filled states, over all its element's atoms, and its marks are the means around their 10% and 90% points. Its count includes its share of the bonds, so a formally empty shell has one too.", "Energies are from the valence-band top, and states are counted down to −12 eV, or −17 for Rb 4p. A shell may have gaps between its marks, so its centre is a mean and needn't be a level. Weight in a distant band can pull a mark far out, and the centre too.", "The shares of the highest filled and the lowest empty state are means over any states that are degenerate with them. Those within 0.3 eV can differ, since a flatter band nearby can outweigh that state.", "These states are calculated without spin–orbit coupling, which would split Pt 5d and Rb 4p.", "The remaining notes are on the crystal's structure and ground state.", "The gap in r²SCAN+rVV10 is typically 20 to 30% too narrow, by our tests.", "With spin–orbit coupling a gap in r²SCAN+rVV10 is usually too narrow, so it needn't be nearer the real one than the gap without."], "caution": "Some of these results are doubtful; see the notes after them.", "values": {"filled_shells": {"Rb 4p": {"electrons_per_atom": 6.0, "centre_eV": -10.56, "lower_mark_eV": -10.7, "upper_mark_eV": -10.4}, "Pt 5d": {"electrons_per_atom": 9.5, "centre_eV": -0.27, "lower_mark_eV": -1.9, "upper_mark_eV": 0.0}, "H 1s": {"electrons_per_atom": 1.4, "centre_eV": -2.51, "lower_mark_eV": -4.8, "upper_mark_eV": -1.4}}, "shares_within_0.3_eV_of_the_valence_band_top_percent": {"Pt 5d": 90, "H 1s": 1, "the rest": 10}, "shares_within_0.3_eV_of_the_conduction_band_bottom_percent": {"H 1s": 1, "Pt 5d": 1, "the rest": 98}, "shares_of_the_highest_filled_state_percent": {"Pt 5d": 99, "the rest": 1}, "shares_of_the_lowest_empty_state_percent": {"the rest": 100}}, "structure": {"cell": {"a": 5.192, "c": 17.674}, "sites": [["Rb", "6c", 0, 0, 0.2528], ["Pt", "3a", 0, 0, 0], ["H", "6c", 0, 0, 0.0937]], "relaxed_in": "r²SCAN+rVV10", "starting_structure": "a calculated one from the Open Quantum Materials Database"}, "ground_state": {"method": "r²SCAN+rVV10", "program": "our DFT code", "energy_above_hull_meV_per_atom": 27, "magnetic_order": "none"}, "notes_on_the_results": {"notes": ["The highest energy at which Rb 4p holds most of the states is −10.36 eV, and the next band begins 5.35 eV above that.", "The rest of the states lies in shells that aren't named, such as most elements' outer s, or in no orbital, as between the atoms. At the conduction-band bottom it is so large that the named shells are a poor description. Most metals' empty p shells aren't projected on, so their neighbours' counts and shares take in part of that weight.", "The remaining notes are on the crystal's structure and ground state.", "Another structure of this formula, one from Alexandria in space group I4/mmm, lies 18 meV per atom below the crystal."]}, "run_times": {"this_property": ["Our DFT code, r²SCAN+rVV10 single point with density of states (5 atoms, 6×6×6 k-mesh, 13×13×13 k-mesh for the density of states): 13 s on 16 vCPUs (Intel Xeon)."]}}